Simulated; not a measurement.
{"formula": "CsHPO3F", "space_group": "P-1", "property": "relaxed structure and formation energy", "method": {"name": "r²SCAN", "program": "dft", "known_error": "On oxides and halides in our tests, it missed measured formation enthalpies by 0.07 eV per atom and volumes by 1% on average. Its competing phases and elements may have used any of our builds. Put on one zero, their energies agreed within 0.13 meV per atom in nine of ten, but about one magnetic run in fifty ended in another state."}, "notes": ["A learned potential took the relaxation's first steps, and DFT finished it. No distortion of lower symmetry was looked for, except any that an order of spins or orbitals brings, so the crystal may be unstable against one.", "The hull is built from a list of measured and predicted phases of these elements, in the same method. Most of those were relaxed by a learned potential and then loosely by DFT, which in a few left the potential's cell as it was.", "A label such as O1 counts that element's sites, in the structure's order.", "Our list of phases has no other structure of this formula, so none was compared.", "The gap in r²SCAN is typically 20 to 30% too narrow, by our tests."], "structure": {"cell": {"a": 5.459, "b": 5.911, "c": 7.741, "alpha": 110.2, "beta": 102.01, "gamma": 91.68}, "sites": [["Cs", "2i", 0.0967, 0.363, 0.2315], ["H", "2i", 0.4639, 0.8144, 0.5364], ["P", "2i", 0.3388, 0.1341, 0.7333], ["O", "2i", 0.1153, 0.1694, 0.8163], ["O", "2i", 0.36, 0.8561, 0.6368], ["O", "2i", 0.3828, 0.2736, 0.6108], ["F", "2i", 0.4198, 0.7862, 0.0941]], "relaxed_in": "r²SCAN", "before_relaxation": {"source": "a calculated one from the Materials Project", "space_group": "P-1", "cell": {"a": 5.521, "b": 6.015, "c": 7.959, "alpha": 110.15, "beta": 98.28, "gamma": 91.3}, "sites": [["Cs", "2i", 0.0938, 0.3644, 0.2274], ["H", "2i", 0.4726, 0.8133, 0.532], ["P", "2i", 0.3412, 0.1288, 0.7357], ["O", "2i", 0.1181, 0.166, 0.8253], ["O", "2i", 0.3697, 0.855, 0.6388], ["O", "2i", 0.385, 0.2713, 0.6162], ["F", "2i", 0.4242, 0.7953, 0.1036]]}}, "values": {"formation_energy_eV_per_atom": -2.291, "energy_above_hull_meV_per_atom": 0, "cohesive_energy_eV_per_atom": 4.55, "band_gap_eV": 6.1, "gap_is_direct": true, "least_direct_gap_eV": 6.1, "density_g_per_cm3": 3.38, "volume_Å3_per_atom": 16.28, "magnetic_order": "none", "dimensions_of_bonding": 3, "is_polar": false, "nearest_neighbours_Å": {"H–O": 1.02, "P–O": 1.48, "P–F": 1.59, "Cs–O": 3.04}, "neighbours": {"Cs": "9 O at 3.04 to 3.58 Å and 2 F at 3.23 and 3.59 Å [1 more F at 3.81 Å]", "H": "1 O at 1.02 Å, facing 1 O at 1.51 Å (O–H···O 174°)", "P": "3 O (1 at 1.48, 1 at 1.50 and 1 at 1.57 Å) and 1 F at 1.59 Å", "O1": "1 P at 1.48 Å and 3 Cs (1 at 3.04, 1 at 3.14 and 1 at 3.19 Å)", "O2": "1 H at 1.02 Å, 1 P at 1.57 Å and 3 Cs (1 at 3.27, 1 at 3.38 and 1 at 3.46 Å)", "O3": "1 P at 1.50 Å and 3 Cs (2 at 3.25 and 1 at 3.58 Å)", "F": "1 P at 1.59 Å and 2 Cs at 3.23 and 3.59 Å"}, "shortest_distances_of_other_pairs_Å": {"Cs–P": 3.83}, "lowest_mixture_of_other_formulas": [{"formula": "Cs2H2P2O7", "space_group": "C2/c", "share_of_atoms": 0.619, "formation_energy_eV_per_atom": -2.152, "structure_is_from": "the Materials Project"}, {"formula": "CsPF6", "space_group": "R-3m", "share_of_atoms": 0.191, "formation_energy_eV_per_atom": -3.04, "structure_is_from": "the Materials Project"}, {"formula": "CsH2PO4", "space_group": "P2_1", "share_of_atoms": 0.191, "formation_energy_eV_per_atom": -1.963, "structure_is_from": "the Materials Project"}], "energy_above_that_mixture_meV_per_atom": -6}, "notes_on_the_results": {"notes": ["The formation energy is relative to bcc Cs, H₂ molecules, black P (measured enthalpies usually start from red P or else from white P, which lies higher), O₂ molecules and F₂ molecules.", "No moments survive from a start with parallel spins.", "The band gap is direct, at Γ."]}, "run_times": {"relaxation_and_ground_state": ["The learned potential PET-MAD, first guess at the structure, which DFT may not use (14 atoms): 10 s on 4 vCPUs (Intel Xeon).", "r²SCAN single point, 2 runs (14 atoms): 7 s (200 k-points) and 11 s (48 k-points, spin-polarised) on 16 vCPUs.", "r²SCAN relaxation (14 atoms, 48 k-points, 8 steps): 8 s on 16 vCPUs (AMD EPYC).", "r²SCAN single point with band energies (14 atoms, 48 k-points, bands at 154 k-points): 7 s on 16 vCPUs (AMD EPYC).", "r²SCAN single point with band energies (14 atoms, 48 k-points, bands at 7 k-points): 13 s on 4 vCPUs (Intel Xeon).", "Together these used 10 vCPU-minutes."]}}